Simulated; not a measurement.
{"reaction": "Sc(iBu)3 → Sc(iBu)2 + iBu", "what": "Loss of iBu from triisobutylscandium as a radical, in the gas", "ligands": {"iBu": "isobutyl"}, "about": "Each species is calculated as one uncharged molecule in vacuum, in its lowest form found, whatever its form in a real solid, liquid or vapour. Molecules are chosen to fill series, and some have never been made.", "series": ["Loss of iBu from M(iBu)3 as a radical, in the gas", "Loss of X from ScX3 as a radical, in the gas", "Loss of iBu from Sc(iBu)Z2 as a radical, in the gas"], "method": {"program": "The DFT code, in Gaussian basis sets, with all electrons and scalar relativity (X2C).", "structures": "Shapes, conformers and spins were searched with the learned potential OrbMol-v2. The lowest few of each spin were then relaxed in PBE0-D3(BJ), which also gave the harmonic vibrations. That used x2c-TZVPPall on C and H, and the energies' basis on other atoms.", "energies": "Single points on those structures, each with a search for lower electronic states, in x2c-TZVPPall (quadruple zeta from K on) with added diffuse functions, and with no counterpoise correction. Open shells are unrestricted, and so is a singlet where that lowers it. Each species has the spin that is lowest in ωB97M-V, which is the main method. ωB97M(2) is a double hybrid. Its second-order term can fail badly for a partly filled d shell, above all in the first row.", "CCSD(T)": "On restricted Hartree–Fock orbitals, in x2c-TZVPPall, plus MP2's change on going to x2c-QZVPPall with added diffuse functions. Hf to Hg instead have cc-pwCVTZ-PP and cc-pwCVQZ-PP, with core potentials. The valence is correlated, with any shells just under it, and the rest is frozen. It isn't extrapolated to a complete basis.", "thermal_terms": "An ideal gas at 1 bar, of rigid rotors with PBE0-D3(BJ)'s unscaled harmonic vibrations. The entropy of modes under about 100 cm⁻¹ is damped by Grimme's formula. Only one conformer counts, so entropies and free energies of floppy molecules are rough. All the methods share these terms, and the spin–orbit shift.", "charges_and_bond_orders": "Intrinsic charges and spin populations come from the DFT code's own form of intrinsic atomic orbitals, and bond orders are Wiberg–Mayer indices in similar orbitals.", "spin_orbit_coupling": "Only degenerate radicals' first-order lowering is counted, from their PBE0 orbitals, or for a free atom from the DFT code's built-in PBE atom."}, "check_against_measurements": "This reaction counts as unchecked, as the check had too few cases like it. On 30 measured transition metals' bond enthalpies (nearly all to F, Cl or methyl, and none of them to Zr or Hf), ωB97M-V is off by a mean of 18 kJ/mol (4.8%), and passes the marks that were set beforehand.", "check_of_the_search": "Of 139 random reactions that were searched again, with 2.5 times the effort and other random starts, 0 of 263 species and 2 of 32 saddles came out over 4 kJ/mol lower. The largest fall in a barrier was 41 kJ/mol (13%). The reaction enthalpies moved by a mean of 0.1 kJ/mol (0.04%). That leaves out 1 whose repeat hadn't ended.", "products_less_reactants": {"enthalpy_at_298_K_kJ_per_mol": {"ωB97M-V": 297.5, "PBE0-D3(BJ)": 283.9, "r²SCAN-D4": 279.3, "ωB97M(2)": 299.1, "CCSD(T)": 313.7}, "agreement": "The 5 values agree on its sign. They span 34 kJ/mol, or 12% of ωB97M-V's.", "its_parts_kJ_per_mol": {"ωB97M-V electronic energy": 305.1, "spin–orbit shift": 0.0, "PBE0-D3(BJ) zero-point energy": -9.8, "heating to 298 K": 2.3}, "PBE0-D3(BJ)_entropy_at_298_K_J_per_mol_K": 201, "ωB97M-V_Gibbs_energy_at_1_bar_kJ_per_mol": {"298 K": 238, "500 K": 195, "700 K": 153}, "D3(BJ)_dispersion's_part_of_PBE0's_value_kJ_per_mol": 23.3}, "the_broken_bond_in_PBE0-D3(BJ)": {"ligand": "iBu", "distances_Å": {"Sc–C": 2.188}, "bond_order": 0.7, "relaxed_force_constant_N_per_m": 160, "ligand's_intrinsic_charge_e": -0.43, "ligand's_Bader_charge_e": -0.61, "electronic_energy_to_part_the_unrelaxed_fragments_kJ_per_mol": 334, "their_relaxation_afterwards_kJ_per_mol": {"the rest": -5, "the ligand": -38}}, "ceilings_on_the_rate": {"method": "A rough ceiling, as no path was searched: the equilibrium constant, times the rate at which the two products would rejoin if every collision of hard spheres 5 Å across did so, and at most kT/h. A barrier to rejoining, a change of spin or the need to line up makes the real rate lower, perhaps by powers of ten. It's the forward rate alone, in the high-pressure limit, so a small molecule at a reactor's pressure can be far slower, and a surface far faster. The rates aren't checked against measurements, and an error of 10 kJ/mol changes one 8-fold at 300 °C. The methods share their entropies, whose error can be tenfold too, and isn't in the spread.", "200 °C": {"log10_of_the_rate_per_s": {"ωB97M-V": -12.4, "PBE0-D3(BJ)": -10.9, "r²SCAN-D4": -10.4, "ωB97M(2)": -12.6, "CCSD(T)": -14.2}, "spread_across_methods_in_powers_of_ten": 3.8, "in_ωB97M-V": {"set_by": "the products' parting", "ΔH_kJ_per_mol": 296, "log10_of_the_prefactor_of_exp(−ΔH/RT)_per_s": 20.3}}, "300 °C": {"log10_of_the_rate_per_s": {"ωB97M-V": -6.6, "PBE0-D3(BJ)": -5.4, "r²SCAN-D4": -5.0, "ωB97M(2)": -6.8, "CCSD(T)": -8.1}, "spread_across_methods_in_powers_of_ten": 3.1, "in_ωB97M-V": {"set_by": "the products' parting", "ΔH_kJ_per_mol": 295, "log10_of_the_prefactor_of_exp(−ΔH/RT)_per_s": 20.3}}, "400 °C": {"log10_of_the_rate_per_s": {"ωB97M-V": -2.6, "PBE0-D3(BJ)": -1.5, "r²SCAN-D4": -1.2, "ωB97M(2)": -2.7, "CCSD(T)": -3.9}, "spread_across_methods_in_powers_of_ten": 2.7, "in_ωB97M-V": {"set_by": "the products' parting", "ΔH_kJ_per_mol": 294, "log10_of_the_prefactor_of_exp(−ΔH/RT)_per_s": 20.2}}}, "species": [{"species": "Sc(iBu)3", "name": "triisobutylscandium", "formula": "C12H27Sc", "spin": "singlet", "starts_relaxed": {"by the learned potential": 56, "by DFT, until clearly higher": 2}, "in_PBE0-D3(BJ)": {"bonds_to_the_centre": [{"ligand": "iBu", "count": 3, "distances_Å": {"Sc–C": 2.188}, "bond_order": 0.7, "relaxed_force_constant_N_per_m": 160, "ligand's_intrinsic_charge_e": -0.43}], "angles_degrees": {"C–Sc–C": [117, 120, 121]}, "centre's_charge_e": {"intrinsic": 1.26, "Bader": 1.83}, "dipole_moment_D": 1.4, "highest_filled_level_eV": -5.83, "orbital_gap_eV": 5.23, "zero_point_energy_kJ_per_mol": 940.9, "entropy_at_298_K_J_per_mol_K": 597, "strongest_harmonic_infrared_bands_[cm⁻¹,km/mol]": [[2548, 208], [2562, 156], [3037, 175], [3112, 143], [3122, 134]], "atoms_Å": "Sc 0.000 0.000 0.000; C -2.510 -2.566 -0.338; C -1.062 -2.276 -0.707; C -0.345 -3.533 -1.179; C -0.915 -1.097 -1.656; H -3.008 -1.668 0.033; H -3.049 -2.907 -1.225; H -2.588 -3.339 0.431; H -0.579 -2.057 0.304; H -0.359 -4.321 -0.421; H 0.696 -3.324 -1.434; H -0.835 -3.914 -2.078; H -1.885 -0.740 -2.010; H -0.291 -1.335 -2.520; C -1.197 3.300 1.145; C -1.602 1.948 0.577; C -3.026 1.965 0.039; C -1.343 0.788 1.531; H -0.161 3.284 1.490; H -1.832 3.541 2.000; H -1.297 4.098 0.405; H -0.966 1.868 -0.365; H -3.161 2.731 -0.727; H -3.720 2.168 0.857; H -3.295 1.000 -0.396; H -0.885 1.127 2.463; H -2.259 0.243 1.766; C 2.023 -1.097 1.646; C 2.356 -0.789 0.185; C 3.754 -1.283 -0.166; C 2.068 0.675 -0.131; H 2.691 -0.527 2.296; H 1.005 -0.801 1.962; H 2.126 -2.158 1.876; H 1.683 -1.432 -0.443; H 4.492 -0.743 0.431; H 3.873 -2.354 0.025; H 3.971 -1.093 -1.218; H 2.509 1.331 0.624; H 2.451 0.950 -1.118"}}, {"species": "Sc(iBu)2", "name": "diisobutylscandium", "formula": "C8H18Sc", "spin": "doublet", "⟨S²⟩_in_ωB97M-V": 0.752, "starts_relaxed": {"by the learned potential": 40, "by DFT, until clearly higher": 3}, "in_PBE0-D3(BJ)": {"bonds_to_the_centre": [{"ligand": "iBu", "count": 2, "distances_Å": {"Sc–C": 2.162}, "bond_order": 0.82, "relaxed_force_constant_N_per_m": 147, "ligand's_intrinsic_charge_e": -0.44}], "angles_degrees": {"C–Sc–C": [117]}, "centre's_charge_e": {"intrinsic": 0.87, "Bader": 1.22}, "centre's_intrinsic_spin_population": 1.02, "dipole_moment_D": 1.54, "highest_filled_level_eV": -4.35, "orbital_gap_eV": 2.71, "zero_point_energy_kJ_per_mol": 624.9, "entropy_at_298_K_J_per_mol_K": 484, "strongest_harmonic_infrared_bands_[cm⁻¹,km/mol]": [[502, 45], [2934, 44], [3026, 133], [3089, 99], [3109, 184]], "atoms_Å": "Sc 0.000 0.000 0.000; C -3.007 -1.097 -1.603; C -2.241 0.011 -2.316; C -2.551 -0.010 -3.809; C -0.747 -0.092 -2.026; H -4.081 -1.035 -1.797; H -2.864 -1.057 -0.519; H -2.664 -2.079 -1.945; H -2.603 0.969 -1.921; H -2.032 0.799 -4.328; H -2.221 -0.954 -4.253; H -3.622 0.096 -4.001; H -0.193 0.685 -2.579; H -0.366 -1.055 -2.415; C -3.299 2.265 2.235; C -2.456 1.803 1.051; C -1.944 3.005 0.268; C -1.301 0.900 1.473; H -2.692 2.856 2.927; H -3.697 1.413 2.790; H -4.142 2.885 1.914; H -3.115 1.231 0.386; H -1.260 3.598 0.882; H -2.760 3.660 -0.046; H -1.400 2.701 -0.632; H -1.674 0.057 2.080; H -0.622 1.463 2.140"}}, {"species": "iBu", "name": "isobutyl radical", "formula": "C4H9", "smiles": "[CH2]C(C)C", "spin": "doublet", "⟨S²⟩_in_ωB97M-V": 0.753}], "run_times": ["search over shapes, conformers and spins, with the learned potential OrbMol-v2, 3 runs (13 to 40 atoms): 25 to 792 s each on 4 vCPUs (AMD EPYC).", "PBE0-D3(BJ) relaxations and vibrations, in the DFT code, 2 runs (27 to 40 atoms): 390 to 499 s each on 16 vCPUs (AMD EPYC).", "single points in four functionals, with PBE0's charges and bond orders, in the DFT code, 2 runs (27 to 40 atoms): 318 to 386 s each on 16 vCPUs (AMD EPYC).", "PBE0-D3(BJ) relaxations and vibrations, in the DFT code (13 atoms): 43 s on 4 vCPUs (AMD EPYC).", "single points in four functionals, with PBE0's charges and bond orders, in the DFT code (13 atoms): 35 s on 4 vCPUs (AMD EPYC).", "CCSD(T) in a triple-zeta basis, and MP2 in a quadruple-zeta one, in the DFT code, 2 runs (27 to 40 atoms): 85 to 96 s each on one H200.", "CCSD(T) in a triple-zeta basis, and MP2 in a quadruple-zeta one, in the DFT code (13 atoms): 80 s on 8 vCPUs (AMD EPYC).", "PBE0-D3(BJ) single points of the two unrelaxed fragments, in the DFT code (27 atoms): 17 s on 16 vCPUs (AMD EPYC)."]}